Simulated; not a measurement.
{"formula": "La2RhPtIn4", "space_group": "Amm2", "property": "Bader charges", "method": {"name": "r²SCAN, with Bader's analysis of the density", "program": "our DFT code", "known_error": "In our tests on over 100 crystals, our DFT code's and VASP's mean charges of an element differed by 0.01 e in the median, and by about 0.3 e at most, in perchlorates, where our DFT code's match a calculation with all the electrons."}, "notes": ["Sites are numbered by element in the order of the structure's list, and are given only where an element's atoms differ by 0.05 e or more.", "A Bader charge is not an oxidation state: in a salt it's usually smaller, and in an alloy it also counts how the atoms share the space.", "Our own script averages the atoms' charges, and gives any maximum of the density on a bond between two like atoms of a non-metal or metalloid to those atoms.", "Electrons between the atoms, as in an electride, count as an atom's unless the density has a maximum there.", "The values leave out spin–orbit coupling."], "structure": {"cell": {"a": 7.845, "b": 4.576, "c": 10.491}, "sites": [["La", "2a", 0, 0, 0], ["La", "2b", 0.5, 0, 0.1341], ["Rh", "2a", 0, 0, 0.2662], ["Pt", "2b", 0.5, 0, 0.8499], ["In", "4c", 0.1967, 0, 0.71], ["In", "4c", 0.2983, 0, 0.4174]], "relaxed_in": "r²SCAN", "starting_structure": "a calculated one from the Open Quantum Materials Database"}, "values": {"mean_charges_e": {"La": 1.43, "Rh": -1.2, "Pt": -1.56, "In": -0.02}, "charges_of_unlike_sites_e": {"La1": 1.39, "La2": 1.47}, "mean_basin_volumes_Å3": {"La": 23.1, "Rh": 23.3, "Pt": 26.3, "In": 23.2}}, "ground_state": {"method": "r²SCAN", "program": "our DFT code", "energy_above_hull_meV_per_atom": 16, "magnetic_order": "none"}, "run_times": {"this_property": ["Our DFT code, r²SCAN single point with Bader charges (8 atoms, 540 k-points): 52 s on 4 vCPUs (AMD EPYC)."]}}